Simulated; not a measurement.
{"formula": "Cr2SnTeO8", "space_group": "Cmmm", "property": "electric field gradients and quadrupole couplings", "method": {"name": "r²SCAN+U (U = 1 eV on Cr)", "program": "dft", "known_error": "In our tests on 74 crystals, none a known magnet or with a U, 83 quadrupole couplings lay typically 10% from the measured ones, but small ones can be far off, and in four salts with nearly degenerate d orbitals Fe's Mössbauer splittings were mostly 1.6 to 3 times too large."}, "notes": ["The gradients are for atoms at rest. Vzz is the tensor's principal value of largest size. A coupling is the size of eQVzz/h, for the isotope's tabulated quadrupole moment Q (Stone, IAEA, INDC(NDS)-0833, 2021). A site's number counts its element's sites in the structure's order.", "Spin–orbit coupling is left out, which can move the gradients at and beside Sn and Te. In our tests it moved some heavy elements' by next to nothing, and Bi's in Bi₂Se₃ by over half.", "The gradients are those of the magnetic state, whose order, uneven filling of the orbitals or slight distortion can give a site a gradient or an asymmetry that the structure's symmetry forbids. Where it makes a site's atoms differ, the largest is given. An NQR line leaves out the hyperfine field of that order, which would split it.", "The remaining notes are on the crystal's structure and ground state.", "In our tests on oxides, the gap in r²SCAN with a U missed measured ones by 0.5 eV on average, and was about as often too wide as too narrow.", "r²SCAN+U can choose the wrong magnetic order, or give one to a crystal that really has none."], "caution": "Some of these results are doubtful; see the notes after them.", "structure": {"cell": {"a": 6.409, "b": 6.563, "c": 6.199}, "sites": [["Cr", "4k", 0, 0, 0.2492], ["Sn", "2b", 0.5, 0, 0], ["Te", "2c", 0.5, 0, 0.5], ["O", "4g", 0.1885, 0, 0], ["O", "4h", 0.2008, 0, 0.5], ["O", "8n", 0, 0.3051, 0.2651]], "relaxed_in": "r²SCAN+U (U = 1 eV on Cr)", "starting_structure": "a calculated one from the Alexandria database"}, "values": {"sites": {"Cr": {"Vzz_1e21_V_per_m2": -1.9, "asymmetry": 0.26, "isotope": "53Cr", "quadrupole_coupling_size_MHz": 6.91, "highest_NQR_line_MHz": 3.49}, "Sn": {"Vzz_1e21_V_per_m2": 14.8, "asymmetry": 0.98}, "Te": {"Vzz_1e21_V_per_m2": -5.65, "asymmetry": 0.36}, "O1": {"Vzz_1e21_V_per_m2": -8.78, "asymmetry": 0.55, "Vzz_axis": "along b", "isotope": "17O", "quadrupole_coupling_size_MHz": 5.44, "highest_NQR_line_MHz": 1.55}, "O2": {"Vzz_1e21_V_per_m2": 12.4, "asymmetry": 0.79, "Vzz_axis": "along a (towards a neighbouring Te)", "isotope": "17O", "quadrupole_coupling_size_MHz": 7.7, "highest_NQR_line_MHz": 2.11}, "O3": {"Vzz_1e21_V_per_m2": -12.0, "asymmetry": 0.84, "Vzz_axis": "along a", "isotope": "17O", "quadrupole_coupling_size_MHz": 7.46, "highest_NQR_line_MHz": 2.02}}}, "ground_state": {"method": "r²SCAN+U", "program": "dft", "energy_above_hull_meV_per_atom": 44, "magnetic_order": "antiferromagnetic"}, "notes_on_the_results": {"notes": ["By Löwdin's projections, O1's p orbital along the axis of Vzz holds 1.84 electrons, and the two across it 1.62 each on average; O2's p orbital along the axis of Vzz holds 1.49 electrons, and the two across it 1.80 each on average; O3's p orbital along the axis of Vzz holds 1.88 electrons, and the two across it 1.59 each on average. These counts move charge from anions to cations, so they compare only between sites with like neighbours, and to about 0.03 electron. In our tests such counts followed large changes of a gradient, but not always those of about 10%.", "Where the asymmetry is near 1, Vzz's sign and axis say little."]}, "run_times": {"this_property": ["r²SCAN+U single point with electric field gradients (24 atoms, 150 k-points, spin-polarised): 20 s on 16 vCPUs (AMD EPYC).", "r²SCAN+U single point (24 atoms, 150 k-points, spin-polarised): 31 s on 16 vCPUs (AMD EPYC).", "Together these used 14 vCPU-minutes."]}}